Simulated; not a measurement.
{"formula": "Ce5Mg8Ge8", "space_group": "C2/m", "property": "a calculation that gave no result", "of": {"calculation": "relaxation and ground state"}, "method": {"name": "r²SCAN", "program": "dft"}, "structure": {"cell": {"a": 16.378, "b": 4.589, "c": 13.2, "beta": 92.74}, "sites": [["Ce", "2a", 0, 0, 0], ["Ce", "4i", 0.3957, 0, 0.2536], ["Ce", "4i", 0.4046, 0, 0.5634], ["Mg", "4i", 0.072, 0, 0.2513], ["Mg", "4i", 0.2001, 0, 0.5682], ["Mg", "4i", 0.2847, 0, 0.7698], ["Mg", "4i", 0.3209, 0, 0.9972], ["Ge", "4i", 0.0359, 0, 0.5893], ["Ge", "4i", 0.1583, 0, 0.8883], ["Ge", "4i", 0.2233, 0, 0.3629], ["Ge", "4i", 0.4424, 0, 0.8526]], "relaxed_in": null, "starting_structure": "a calculated one from the Materials Project"}, "notes_on_the_results": {"notes": ["It was stopped before it finished."]}, "run_times": {"relaxation_and_ground_state": ["The learned potential PET-MAD, first guess at the structure, which DFT may not use (21 atoms): 17 s on 4 vCPUs (AMD EPYC).", "r²SCAN single point, 51 runs (spin-polarised): from 1.9 min (21 atoms, 108 k-points, light settings) to 74 min (42 atoms, 54 k-points, light settings) on 16 vCPUs (AMD EPYC), summing to 11 h.", "r²SCAN single point, 9 runs (spin-polarised): from 17 min to 2.0 h (both of those: 42 atoms, 54 k-points, light settings) on 32 vCPUs, summing to 8.7 h.", "r²SCAN single point (21 atoms, 24 k-points, spin-polarised): 51 s on 4 vCPUs (AMD EPYC).", "r²SCAN single point, 35 runs: from 13 s (21 atoms, 108 k-points, light settings) to 8.9 min (42 atoms, 96 k-points, spin-polarised) on 16 vCPUs (AMD EPYC), summing to 62 min.", "r²SCAN relaxation, 3 runs (spin-polarised): from 79 s (21 atoms, 96 k-points, 6 steps) to 9.6 min (42 atoms, 96 k-points, 5 steps) on 16 vCPUs (AMD EPYC), summing to 17 min.", "r²SCAN relaxation, with its SCF unconverged, 7 runs (spin-polarised): from 3.2 min (21 atoms, 40 k-points) to 38 min (42 atoms, 48 k-points, 7 steps) on 16 vCPUs (AMD EPYC), summing to 2.0 h.", "r²SCAN relaxation, 4 runs (21 atoms, spin-polarised): from 9.3 min (96 k-points, 5 steps) to 31 min (192 k-points, 4 steps) on 16 vCPUs (AMD EPYC), summing to 69 min.", "r²SCAN relaxation, 6 runs (spin-polarised): from 57 min (21 atoms, 96 k-points, 6 steps) to 3.5 h (42 atoms, 48 k-points, 14 steps) on 32 vCPUs, summing to 13 h.", "r²SCAN single point, with its SCF unconverged, 6 runs (spin-polarised): from 11 min (21 atoms, 192 k-points) to 26 min (42 atoms, 54 k-points, light settings) on 16 vCPUs (AMD EPYC), summing to 1.8 h.", "Together these used 970 vCPU-hours."]}}